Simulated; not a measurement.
{"formula": "LiNpHfS4", "space_group": "Imma", "property": "plasma frequency and Fermi velocity", "method": {"name": "r²SCAN", "program": "The DFT code and BoltzTraP2 26.3.1", "known_error": "In our tests on 28 metals, its plasma frequencies missed the measured ones by 13% in the median and were mostly too high, most of all in the magnets Fe and FeSn, at 1.7 and 2.6 times the measured."}, "notes": ["BoltzTraP2 interpolated the bands from 268 irreducible k-points. The sums over the Fermi surface are at 300 K, without spin–orbit coupling. The plasma frequency is Drude's, unscreened. All electrons are taken to have one mean free path λ, which isn't calculated. Correlations that make electrons heavier are left out.", "In reality an actinide's 5f bands are much changed by spin–orbit coupling and by correlation, which are left out, so these figures are only a rough guide wherever those bands reach the Fermi level.", "These are the figures of the magnetic order that is given, and can change much with that order.", "The remaining notes are on the crystal's structure and ground state.", "A partly filled 5f shell has several states in r²SCAN, and a calculation can end in one that is up to 0.1 eV per atom above the lowest, with another gap and another ranking of the magnetic orders.", "The ground state's moments on neptunium are the spins alone, without the orbital moments that spin–orbit coupling brings. The real moments on neptunium, and their order, may be quite different, or they may vanish.", "r²SCAN puts the filled 5f levels of neptunium too high and the empty ones too low, which can close a gap, and then makes its magnetic order unreliable.", "r²SCAN can give a metal moments that are too large, or that the real one lacks, and can choose the wrong order."], "caution": "Some of these results are doubtful; see the notes after them.", "values": {"plasma_frequency_eV": 0.26, "rms_fermi_velocity_1e5_m_per_s": 1.54, "resistivity_times_mean_free_path_1e-16_ohm_m2": null, "lowest_plasma_frequency_eV": 0.17, "highest_plasma_frequency_eV": 0.33, "resistivity_times_mean_free_path_along_best_axis_1e-16_ohm_m2": 721, "resistivity_times_mean_free_path_along_worst_axis_1e-16_ohm_m2": null, "spin_polarisation_of_current_percent": 95}, "structure": {"cell": {"a": 7.489, "b": 8.093, "c": 11.068}, "sites": [["Li", "4e", 0, 0.25, 0.6222], ["Np", "4a", 0, 0, 0], ["Hf", "4c", 0.25, 0.25, 0.25], ["S", "8h", 0, 0.0305, 0.2519], ["S", "8i", 0.2509, 0.25, 0.0206]], "relaxed_in": "r²SCAN", "starting_structure": "a calculated one from the Alexandria database"}, "ground_state": {"method": "r²SCAN", "program": "dft", "energy_above_hull_meV_per_atom": 35, "magnetic_order": "ferromagnetic", "kind_of_order_is_decided_in_this_method": false}, "notes_on_the_results": {"notes": ["The plasma frequency is 0.33 eV along b, 0.24 along a and 0.17 along c, with a root mean square of 0.26.", "The resistivity times λ is 721 × 10⁻¹⁶ Ω m² along b, 2000 along a and 2900 along c, with a harmonic mean of 1400. A product of over 999 isn't given as a value, since it is only rough, and the k-mesh's noise can make it far too low.", "The mean plasma frequency is 0.25 eV for the majority spin and 0.04 eV for the minority spin, which add in squares. In these sums the two spins have 0.02 and 0.00 states per eV and atom. With one relaxation time, the current's spin polarisation is 95%, in favour of the majority spin.", "A plasma frequency under 0.2 eV may be mostly the k-mesh's noise.", "In this method it has few carriers, whose number rests on a slight overlap of the bands, so these figures are only rough.", "The remaining notes are on the crystal's structure and ground state.", "The magnetic order is undecided, since the lowest states are too close to rank with confidence.", "The ground state's bands, in r²SCAN, touch or overlap only slightly, and that functional can close a real gap.", "Spin–orbit coupling takes the ground state's density of states at the Fermi level from 0.04 to 0.07 per eV per atom."]}, "run_times": {"this_property": ["r²SCAN single point with band energies, 5 runs (14 atoms, 288 k-points, spin-polarised): from 89 s (bands at 54 k-points) to 2.3 min (bands at 268 k-points) on 16 vCPUs (Intel Xeon), summing to 9.2 min.", "BoltzTraP2, band interpolation and Boltzmann transport, 3 runs (14 atoms, 9 bands): from 3 s (54 irreducible k-points) to 3 s (268 irreducible k-points) on 4 vCPUs (Intel Xeon), summing to 9 s.", "Together these used 2.5 vCPU-hours."]}}